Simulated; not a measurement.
{"film": "amorphous In–Al–Zn oxide (In:Al:Zn = 3:1:2)", "defect": "a proton", "series": "Protons in whole cells of amorphous oxides, from film to film", "method": "Plane-wave PAW DFT in our DFT code, at the one k-point (¼, ¼, ¼) and at the film's own fixed lattice. r²SCAN found the structures, with the middle of a smooth cutoff at 330 eV in the searches and then at 540 eV. HSE06, DD-PBE0 and HISS are single points at those structures, at 510 eV. DD-PBE0 has 1/ε∞ = 0.274 of exact exchange, by the film's calculated ε∞, and HISS is a double range-separated hybrid. An even number of electrons was relaxed without spin, and then tested for a lower magnetic state in r²SCAN, but not in the hybrids. \"HSE06, relaxed\" has each structure converged again in HSE06. The search alone was at the k-point (½, ½, ½). A site is named by the metals about its O in the perfect film. The proton was relaxed from three starts on every O, and from more on the lower ones, with no anneal of the film. The hydride was relaxed in holes throughout the cell, and again about the lowest. A minimum or a hop wasn't kept if its atoms that move over 0.5 Å are 20 or more, and form a chain across the cell, and so join their own images. A glass can relax for good when it's disturbed. So at low or limiting minima the defect was undone and the film relaxed, and any gain of over 0.05 eV was added back there, and at each minimum that is nearer to that film than to the first. That test can miss a gain, so a low site may still owe some of its depth to one. It can also find a gain that a form hadn't taken, which puts that form too high. At −1, H was also searched throughout the cell as a hydroxyl beside two electrons that metals trap, mostly by drawing two metals together as the O between them made way, or by making room for a lone pair on any Sn, Sb or Ge. That search was at (¼, ¼, ¼), and passed over any form whose undoing left the glass itself lower. Each such form has its own correction for images. It had no hops, so how fast it arises is unknown. The table's energies are r²SCAN single points at 540 eV on the search's structures. An O's lowest minimum may also be one that the search for hops came upon, and the low sites were searched hardest. The cell's lowest were relaxed again at 540 eV. A formation energy has the Fermi level at the same method's conduction edge, with the atoms at rest, counts O from ½O₂ and H from ½H₂, and has Kumagai and Oba's correction for a charge's images, as the mean over the cell's converged structures at that charge. The level is the Fermi level at which the lowest forms that were found at the two charges tie, wherever they lie in the cell. It's counted from that edge, so one in the gap is negative. Lengths, charges and harmonic wavenumbers are r²SCAN's. A metal counts as bonded to O and to H within 2.65 and 2.45 Å for In, 2.35 and 2.2 Å for Al and 2.5 and 2.25 Å for Zn. A bond to O is broken or made if it passes that by 0.15 Å on both sides.", "film's_making": "The film is modelled by 6 cubic and periodic cells of 154 atoms, with no surface and no hydrogen of their own. They're fully oxidised (In at +3, Al at +3, Zn at +2), so no cation dopes them, and they have no carriers. A learned potential cooled each from a melt, at 30 K/ps from 1,900 to 700 K, at no pressure. Its cations began mixed at random, and cells so small can't show whether they would separate. r²SCAN relaxed the cells to zero pressure, though a cube keeps a shear stress, mostly of 1 to 2 GPa, and aged them: it put a vacancy (neutral, and +2) or a proton at each O, or a hydride beside each metal atom, relaxed, undid that and relaxed again, and kept forms that were over 0.04 eV lower with no O–O or metal–metal bond. A wider search can still find lower ones. A sputtered or ALD film isn't made so, and its structure may differ.", "known_errors": "The following tests are of the same methods in amorphous In–Ga–Zn oxides, and not in this film. In six cells of different compositions, r²SCAN's search for the proton went on with more starts at every O and about 70% more hops, which lowered the lowest site in one, by 0.06 eV. An anneal by a learned potential, of 32 ps at up to 900 K, then led to a deeper site in two, by 0.12 and 0.18 eV (9 and 15% of the long-range barrier), or in all six, by up to 0.5, if changes that span the cell count. None of those cells was of lowered density. Some of a site's depth in a hybrid may be a gain of the film's that r²SCAN lacks. The remaining tests were of defects at single sites in such films. Forms in five compositions were relaxed again in cells eight times as large, in r²SCAN at the lower cutoff and with no new search. Some bare vacancies then gave their electrons to the band, and fell by 0.4 to 1.5 eV (30% of r²SCAN's gap or more), so the small cell can hold forms that a film wouldn't. They were all three neutral ones whose filled level lay within 0.3 eV of the conduction edge, three of 13 from there to 0.7, and seven of nine at +1 within 0.6, but none of 13 deeper forms. With electrons kept at the defect, 39 levels moved by 0.05 eV (root mean square; 4% of that gap), and 81 formation energies by 0.06, but 20 others, in which more than five atoms move over 0.5 Å, by 0.18 (15%). At the same structures, 16 r²SCAN levels differed in VASP by 0.04 eV, and 40 formation energies by 0.07 (root mean squares; 3 and 5% of the gap). From each method's conduction edge, 29 levels lay on average 0.57 eV higher in r²SCAN than in the RPA with G₀W₀'s edge, and 0.40 higher in HSE06 (19 and 14% of G₀W₀'s gap). DD-PBE0's and HISS's differed from the RPA's by 2 and 5% of it (root mean squares), though their gaps are 17% wider. Those tests were made before the hydroxyl was searched at −1. With about twice the starts its energy stayed within 0.05 eV at 17 of 24 sites, fell at six, by up to 0.3 eV (about 25% of r²SCAN's gap), and rose at one, by 0.4. A site then also starts from the whole cell's other minima, which lowered about one in eight, by a median of 0.3 eV and up to 1.2. Others may be missed by as much. In cells eight times as large, 20 forms with two electrons trapped beside one H were relaxed again too. Five of the nine whose filled level lay over r²SCAN's conduction edge or within 0.3 eV of it gave them to the band, but none of 11 deeper ones. With their electrons kept, their levels moved by 0.05 eV (root mean square; 3% of r²SCAN's gap). With the hydroxyl, 13 r²SCAN levels differed in VASP by 0.02 eV (2% of the gap), and 11 lay on average 0.57 eV over the RPA's, HSE06's 0.36 over, DD-PBE0's 0.04 under and HISS's 0.06 over (19, 12, 1 and 2% of G₀W₀'s gap). The correction for images puts its whole charge at the H, which by a model of two point charges lowers its level by about 0.02 eV.", "lab_check": "Nothing that this method gives for defects in this film has been checked against measurements. Against six measured amorphous oxides with Sn or Mg, HSE06's gaps were on average 31% too narrow, and HISS's and DD-PBE0's 12 and 15% off (root mean squares). What follows is of the same method in oxides of In, Ga and Zn alone. We found no measured thermodynamic level or formation energy of this defect in an amorphous film, so those and their trends with composition are unchecked. r²SCAN and HSE06 make H a shallow donor in crystalline ZnO, In₂O₃ and β-Ga₂O₃, as H or muonium is observed to be, while DD-PBE0 and HISS put its (+1/−1) level 0.3 eV under β-Ga₂O₃'s conduction edge. In dense amorphous InGaZnO₄ each method makes the lowest H⁺ stabler than the lowest H⁻ up to the conduction edge, in all eight cells, and in HSE06 no neutral atom was stable at any of 58 sites, as measured carriers and muons imply. A hydroxyl beside two trapped electrons, which was searched after that check, is stabler than the cell's lowest H⁺ at the edge in one of them in DD-PBE0 and HISS, and in none in r²SCAN or HSE06. With no bar set, H⁻'s filled level there (at the 50 or so sites where it stood out from the valence band) was on average 27% shallower in HSE06 than a measured state that grows with H but may be OH's, and 3 to 6% deeper in HISS and DD-PBE0. Five of hydrogen's harmonic wavenumbers in crystalline ZnO and In₂O₃ were 5.3% from measured ones in r²SCAN (root mean square, with the stretches' anharmonicity taken out), which just misses our bar of 5%. HSE06's gap of amorphous InGaZnO₄ is 21% under measured ones, and DD-PBE0's and HISS's are 8 to 9% over.", "cell": {"name": "cell 4", "atoms": "In33 Al11 Zn22 O88", "side_Å": 12.46, "film's_density_g/cm³": 5.88, "defects_per_cm³": "5e+20"}, "table_in_r²SCAN": {"columns": "the O and its metals; and at its lowest minimum, H's distances to that O and to the next in Å, the furthest move of an atom of the film in Å, and the energy. Energies are in eV, over the table's lowest.", "rows": ["66 InZn2 1.049 1.41 0.8 0.47", "67 In4 0.998 1.74 1.4 0.91", "68 In2AlZn 1.041 1.49 0.8 1.39", "69 In2Al 1.000 1.82 1.2 1.21", "70 InZn3 0.981 1.93 0.9 1.18", "71 In2Zn2 0.972 2.32 1.1 1.11", "72 In2Al 0.977 2.22 0.2 1.15", "73 In2AlZn 0.981 1.92 0.4 1.40", "74 In3Zn 1.002 1.52 0.4 1.02", "75 In4 0.984 2.05 0.5 0.90", "76 In3Zn 1.025 1.57 1.1 0.84", "77 InAl2Zn 1.018 1.54 0.8 1.21", "78 In2AlZn 0.983 1.83 1.0 1.39", "79 In3Zn 0.979 1.90 0.4 1.30", "80 In4 0.974 1.99 0.7 0.29", "81 In3Zn 0.993 1.65 1.2 0.41", "82 In3Al 1.033 1.48 0.5 1.17", "83 In3 0.972 2.29 1.0 1.16", "84 InAlZn2 0.966 2.16 0.6 1.21", "85 InAlZn2 1.001 1.83 0.8 1.72", "86 InZn3 0.970 2.49 0.7 0.92", "87 In5 1.039 1.45 0.8 0.49", "88 In3Zn 1.009 1.65 0.3 0.90", "89 In2Zn 0.980 2.01 1.3 0.72", "90 InAlZn2 1.030 1.47 0.8 0.43", "91 InAlZn 0.977 1.77 1.5 0.67", "92 In3Zn 1.003 1.67 0.7 1.23", "93 InZn3 0.971 2.38 1.1 0.31", "94 In2Zn2 0.995 1.73 0.8 1.46", "95 In2AlZn 0.994 1.79 0.6 1.22", "96 In3Zn 0.979 1.96 0.8 1.27", "97 In3Zn 1.032 1.48 0.9 1.35", "98 InAlZn2 0.970 2.51 0.7 1.39", "99 In2AlZn 0.980 2.41 1.1 1.75", "100 In2Zn2 0.989 1.68 1.3 0.95", "101 InAlZn 1.049 1.42 1.0 0.00", "102 In2Al 1.007 1.67 0.4 1.32", "103 In2Zn 0.978 2.21 0.8 0.74", "104 In4 0.994 1.56 0.4 1.63", "105 In2Zn2 1.002 1.58 1.0 0.44", "106 In2Zn2 0.978 2.02 0.6 0.92", "107 In2Zn2 0.987 1.76 0.8 1.18", "108 In3Zn 0.988 1.78 0.8 1.34", "109 In2Al 0.982 1.94 0.2 1.27", "110 In2Zn2 1.010 1.56 1.1 0.51", "111 InAl2Zn 0.976 1.97 1.4 0.56", "112 Al2Zn2 0.980 1.78 0.8 1.16", "113 InAlZn 0.975 2.02 0.2 0.76", "115 In2Zn2 0.987 1.90 0.5 1.45", "116 In2AlZn 0.976 2.50 0.6 1.37", "117 In3Zn 1.021 1.53 1.3 0.76", "118 InZn2 0.974 2.28 0.2 0.62", "119 In3Zn 0.986 1.82 1.0 1.35", "120 In2Zn2 0.990 1.81 1.2 1.15", "121 InAl2 0.976 2.03 0.2 1.32", "122 InAl2 1.092 1.34 0.5 0.92", "123 In2Zn2 0.972 2.42 1.0 1.01", "124 In3Zn 0.988 1.85 0.6 0.57", "125 In3Zn 1.023 1.49 0.8 0.45", "127 In4 0.999 1.78 0.4 0.80", "128 In2AlZn 1.005 1.74 0.6 1.23", "129 InAlZn 0.983 1.94 0.8 0.88", "130 In3 0.980 1.94 0.9 1.02", "131 InZn3 0.967 2.23 0.8 0.73", "132 InAlZn 1.010 1.71 0.8 1.28", "133 In3 1.003 1.70 0.4 1.09", "134 In3Zn 0.969 2.39 0.8 1.16", "135 In2Zn 0.973 2.16 1.0 1.05", "136 Al2Zn 0.975 2.39 0.5 1.35", "137 In3Zn 0.996 1.79 0.4 0.91", "138 In3Zn 1.005 1.55 0.7 0.68", "139 In2AlZn 0.963 1.90 1.5 1.08", "140 In3 0.973 2.25 0.5 0.42", "141 In3Al 0.970 2.21 0.7 1.28", "142 AlZn2 1.050 1.44 1.1 0.06", "143 In4 1.021 1.49 0.5 0.83", "144 In2Al 0.975 2.19 0.4 0.53", "145 In2AlZn 0.966 1.93 0.4 0.75", "147 In3 0.985 2.02 0.7 0.88", "149 In3Zn 1.001 1.72 0.7 0.89", "150 InAlZn 0.972 2.33 0.9 1.48", "151 AlZn3 1.068 1.46 0.6 1.09", "152 In2AlZn 0.970 2.35 0.3 1.65", "153 In3 0.974 2.11 0.2 0.83"], "mean_eV": 0.99, "standard_deviation_eV": 0.37, "mean_by_metals_eV": {"InZn3": "0.79 at 4 sites", "In2Zn": "0.84 at 3 sites", "InAlZn": "0.85 at 6 sites", "In4": "0.89 at 6 sites", "In3": "0.90 at 6 sites", "In3Zn": "0.97 at 17 sites", "In2Zn2": "1.02 at 10 sites", "In2Al": "1.10 at 5 sites", "InAlZn2": "1.19 at 4 sites", "In2AlZn": "1.32 at 10 sites"}}, "O_on_which_no_minimum_was_kept": {"InAl2": 2, "In2Al": 1, "In3Zn": 1}, "cell's_gap_eV": {"r²SCAN": 1.28, "HSE06": 2.36, "DD-PBE0": 3.29, "HISS": 3.26, "HSE06, relaxed": 2.42}, "lowest_at_charge_+1": [{"site": "O 101 (InAlZn)", "its_metals_in_the_perfect_film_(and_how_many_O_each_has)": "Al at 1.71 Å (4 O), Zn at 1.86 Å (4 O), In at 2.16 Å (6 O)", "hydrogen_is": "a hydroxyl", "hydrogen": [{"nearest_O_Å": 1.048, "next_O_Å": 1.42, "between_those_O_Å": 2.45, "nearest_O's_metals": "Al at 1.72 Å (4 O), Zn at 1.89 Å (4 O)", "Bader_charge_e": 0.65}], "H's_wavenumbers_cm⁻¹": [2175, 1307, 1063], "film's_change": {"furthest_move": "In by 1.00 Å", "move_over_0.5_Å": "1 In, 1 Zn and 2 O", "bonds_broken": "1 In–O and 1 Zn–O", "bonds_made": "3 In–O and 1 Zn–O"}, "atoms_within_3.5_Å_xyz": "H 0.00 0.00 0.00; O -0.26 0.34 -0.95; O 0.13 -0.19 1.40; Zn -0.46 2.21 -0.75; Al -0.93 -0.65 -2.20; Zn -1.61 0.30 1.88; Al 0.65 -1.75 1.95; O 2.10 -1.44 -0.93; Zn 0.77 1.90 1.96; O 2.33 1.44 0.83; Zn 0.89 -2.85 -1.06; O -0.91 -2.38 -1.89; O 0.10 -3.05 0.93; O -2.98 1.15 0.84; O -0.31 3.25 0.84; In 3.26 -0.55 0.66; O -2.73 -1.93 0.68", "formation_energy_eV": {"r²SCAN": -1.39, "HSE06": -1.2, "DD-PBE0": -0.8, "HISS": -0.8, "HSE06, relaxed": -1.16}}, {"site": "O 101 (InAlZn)", "its_metals_in_the_perfect_film_(and_how_many_O_each_has)": "Al at 1.71 Å (4 O), Zn at 1.86 Å (4 O), In at 2.16 Å (6 O)", "hydrogen_is": "a hydroxyl", "hydrogen": [{"nearest_O_Å": 1.038, "next_O_Å": 1.47, "between_those_O_Å": 2.48, "nearest_O's_metals": "Al at 1.74 Å (4 O), Zn at 1.90 Å (4 O)", "Bader_charge_e": 0.65}], "H's_wavenumbers_cm⁻¹": [2366, 1285, 1048], "film's_change": {"furthest_move": "In by 1.08 Å", "move_over_0.5_Å": "1 In", "bonds_broken": "1 In–O", "bonds_made": "2 In–O"}, "atoms_within_3.5_Å_xyz": "H 0.00 0.00 0.00; O -0.23 0.38 -0.94; O 0.01 -0.25 1.45; Zn -1.12 1.97 -0.39; Al -1.01 -0.65 -2.10; Zn -1.77 0.18 1.94; O 2.01 -1.53 -0.83; Al 0.53 -1.81 2.01; O 2.25 1.39 0.95; Zn 0.67 1.80 2.05; O -2.79 1.14 0.59; O -1.02 -2.39 -1.76; Zn 0.79 -2.94 -0.99; O -0.01 -3.13 0.99; O -0.35 3.16 0.86; In 3.16 -0.60 0.74; O -2.84 -1.88 0.82", "formation_energy_eV": {"r²SCAN": -1.35, "HSE06": -1.2, "DD-PBE0": -0.8, "HISS": -0.79, "HSE06, relaxed": -1.17}}, {"site": "O 142 (AlZn2)", "its_metals_in_the_perfect_film_(and_how_many_O_each_has)": "Al at 1.72 Å (4 O), Zn at 1.85 Å (4 O), Zn at 2.09 Å (5 O)", "hydrogen_is": "a hydroxyl", "hydrogen": [{"nearest_O_Å": 1.075, "next_O_Å": 1.38, "between_those_O_Å": 2.44, "nearest_O's_metals": "Al at 1.75 Å (4 O), Zn at 1.92 Å (4 O)", "Bader_charge_e": 0.65}], "H's_wavenumbers_cm⁻¹": [1799, 1321, 1182], "film's_change": {"furthest_move": "In by 1.01 Å", "move_over_0.5_Å": "1 In", "bonds_broken": "2 In–O", "bonds_made": "2 In–O"}, "atoms_within_3.5_Å_xyz": "H 0.00 0.00 0.00; O -0.03 -0.24 1.05; O -0.19 0.51 -1.26; Zn -1.79 0.33 1.57; Zn -1.05 2.09 -0.76; Al 0.54 -1.77 1.67; Al -0.96 -0.51 -2.40; O 2.03 -1.47 -1.13; O 2.21 1.50 0.67; Zn 0.69 2.10 1.72; O -2.80 1.27 0.22; O -0.02 -3.08 0.65; In 3.16 -0.49 0.43; O -1.01 -2.27 -2.08; Zn 0.79 -2.85 -1.35; O -2.84 -1.74 0.48; O 2.27 -1.73 1.80; O -0.38 3.33 0.51; O -1.01 1.83 2.80", "formation_energy_eV": {"r²SCAN": -1.31, "HSE06": -1.13, "DD-PBE0": -0.73, "HISS": -0.7, "HSE06, relaxed": -1.12}}, {"site": "O 142 (AlZn2)", "its_metals_in_the_perfect_film_(and_how_many_O_each_has)": "Al at 1.72 Å (4 O), Zn at 1.85 Å (4 O), Zn at 2.09 Å (5 O)", "hydrogen_is": "a hydroxyl", "hydrogen": [{"nearest_O_Å": 1.002, "next_O_Å": 1.61, "between_those_O_Å": 2.59, "nearest_O's_metals": "Al at 1.76 Å (4 O), Zn at 1.93 Å (4 O)", "Bader_charge_e": 0.64}], "H's_wavenumbers_cm⁻¹": [2950, 1174, 975], "film's_change": {"furthest_move": "O by 0.33 Å"}, "atoms_within_3.5_Å_xyz": "H 0.00 0.00 0.00; O -0.11 -0.24 0.97; O -0.06 0.71 -1.44; Al 0.50 -1.76 1.60; Zn -1.83 0.41 1.56; Zn -1.11 2.16 -0.80; O 1.93 -1.27 -1.23; Al -0.96 -0.37 -2.49; O 2.17 1.47 0.66; Zn 0.70 2.15 1.74; In 2.06 1.53 -1.45; O -2.77 1.34 0.16; O -0.06 -3.04 0.58; Zn 0.75 -2.73 -1.41; O -1.03 -2.12 -2.12; In 3.18 -0.50 0.41; O 2.22 -1.75 1.71; O -2.92 -1.66 0.43; O -0.38 3.33 0.52; O -0.99 1.86 2.77", "formation_energy_eV": {"r²SCAN": -1.28, "HSE06": -1.16, "DD-PBE0": -0.78, "HISS": -0.84, "HSE06, relaxed": -1.13}}], "lowest_H⁻_at_charge_−1,_from_149_starts": [{"hydrogen_is": "H on metal", "hydrogen": [{"nearest_O_Å": 2.496, "its_metals": "Zn at 1.67 Å (3 O), Zn at 1.68 Å (3 O)", "Bader_charge_e": -0.41}], "H's_wavenumbers_cm⁻¹": [1379, 1275, 783], "film's_change": {"furthest_move": "Zn by 0.82 Å", "move_over_0.5_Å": "1 Zn", "bonds_broken": "2 Zn–O", "bonds_made": "1 In–O"}, "atoms_within_3.5_Å_xyz": "H 0.00 0.00 0.00; Zn -1.12 -1.21 -0.30; Zn -0.71 0.77 1.31; O 1.84 -1.51 0.74; O -0.67 -0.97 2.31; O -1.67 -0.38 -2.04; O 0.15 1.82 -2.04; O -2.08 1.75 0.39; Al 1.69 1.91 -1.12; O 1.56 2.39 0.54; Al 1.03 -1.42 2.34; O 2.76 0.52 -1.32; O 1.13 -1.46 -2.52; Al 3.10 -0.42 0.13; O -0.65 -3.09 -0.60; In -2.10 1.80 -1.74; In -0.10 0.01 -3.33; O -3.13 -1.23 0.15; O -0.44 2.03 2.75", "formation_energy_eV": {"r²SCAN": 0.85, "HSE06": 0.84, "DD-PBE0": 0.45, "HISS": 0.52, "HSE06, relaxed": 0.81}}, {"hydrogen_is": "H on metal", "hydrogen": [{"nearest_O_Å": 2.514, "its_metals": "Zn at 1.58 Å (3 O), Al at 2.02 Å (4 O)", "Bader_charge_e": -0.51}], "H's_wavenumbers_cm⁻¹": [1710, 853, 570], "film's_change": {"furthest_move": "Zn by 1.05 Å", "move_over_0.5_Å": "2 Zn and 4 O", "bonds_broken": "1 In–O, 1 Al–O and 2 Zn–O", "bonds_made": "1 In–O and 1 Zn–O"}, "atoms_within_3.5_Å_xyz": "H 0.00 0.00 0.00; Zn -1.37 0.14 0.78; Al 0.85 1.30 -1.30; O 0.95 -2.31 0.27; O 1.98 -0.06 -1.57; O 0.88 2.37 0.13; Al 2.25 -1.25 -0.29; O -0.67 1.13 -2.26; Al -0.03 -2.20 1.74; O -1.71 -1.76 1.44; O -2.88 0.85 -0.06; O -1.37 1.28 2.37; Zn -2.10 -2.12 -0.56; Zn -0.72 2.75 1.29; O 2.98 -0.19 0.91; O 0.62 -1.17 2.94", "formation_energy_eV": {"r²SCAN": 1.14, "HSE06": 1.13, "DD-PBE0": 0.74, "HISS": 0.81, "HSE06, relaxed": 1.11}}], "level_(+1/−1)_with_H⁻_alone_at_−1,_from_the_conduction_edge_eV": {"r²SCAN": 1.12, "HSE06": 1.02, "DD-PBE0": 0.63, "HISS": 0.68, "HSE06, relaxed": 0.99}, "methods_agree_on_its_sign": true, "lowest_hydroxyls_beside_two_trapped_electrons_at_charge_−1,_from_302_starts": [{"hydrogen_is": "a hydroxyl", "hydrogen": [{"nearest_O_Å": 0.972, "next_O_Å": 2.29, "between_those_O_Å": 3.25, "nearest_O's_metals": "In at 2.18 Å (6 O), In at 2.21 Å (6 O)", "Bader_charge_e": 0.59}], "trapped_electrons": {"of_the_highest_filled_level": "In with 3 O has 20% (and gains 0.70 e), Zn with 4 O has 18% (and gains 0.37 e)", "closest_of_those_metals": "In–Zn at 2.56 Å, against 3.01 in the perfect film"}, "H's_wavenumbers_cm⁻¹": [3611, 887, 600], "film's_change": {"furthest_move": "O by 2.65 Å", "move_over_0.5_Å": "3 O, 1 Al, 1 In and 1 Zn", "bonds_broken": "4 In–O, 2 Al–O and 1 Zn–O", "bonds_made": "4 In–O, 2 Al–O and 1 Zn–O"}, "atoms_within_3.5_Å_xyz": "H 0.00 0.00 0.00; O 0.07 -0.49 0.84; O 0.15 0.82 -2.14; O 0.43 -1.79 -1.73; In 1.25 0.79 2.16; In -1.39 -2.36 -0.83; In -1.32 -0.96 2.49; Al -0.20 -0.70 -2.95; O -2.51 -1.55 0.73; O 2.80 0.99 0.79; O -2.65 0.97 -1.34; O 0.04 2.45 1.99; In -3.08 0.76 0.67; Zn 1.11 -2.83 1.19; Al 2.13 -2.13 -1.45; In 2.09 1.62 -2.07; Zn -1.29 2.02 -2.39; O 2.60 -2.20 0.24", "formation_energy_eV": {"r²SCAN": 0.3, "HSE06": -0.04, "DD-PBE0": -0.45, "HISS": -0.42, "HSE06, relaxed": -0.06}, "notes": ["The film doesn't go back once this form is undone, but in r²SCAN stays 1.07 eV over where it began, which could hide a gain of its own."]}, {"hydrogen_is": "a hydroxyl", "hydrogen": [{"nearest_O_Å": 0.977, "next_O_Å": 1.92, "between_those_O_Å": 2.78, "nearest_O's_metals": "Zn at 2.06 Å (5 O), Zn at 2.17 Å (4 O), In at 2.21 Å (6 O)", "Bader_charge_e": 0.6}], "trapped_electrons": {"of_the_highest_filled_level": "In with 4 O has 33% (and gains 0.92 e), Zn with 4 O has 7% (and gains 0.08 e)", "closest_of_those_metals": "In–Zn at 3.06 Å, against 3.40 in the perfect film"}, "H's_wavenumbers_cm⁻¹": [3514, 923, 792], "film's_change": {"furthest_move": "O by 1.64 Å", "move_over_0.5_Å": "3 O", "bonds_broken": "1 In–O", "bonds_made": "2 In–O and 2 Zn–O"}, "atoms_within_3.5_Å_xyz": "H 0.00 0.00 0.00; O 0.14 0.83 -0.49; O -1.22 -1.07 1.01; Zn -0.85 2.21 0.68; In -0.13 -2.67 0.28; In -1.51 1.11 -1.95; O 0.04 -2.09 -1.76; Zn 2.19 1.40 -0.89; O 1.82 -2.01 0.98; In 2.23 0.34 1.98; In -3.10 -0.61 0.30; O -2.85 1.54 0.08; O -1.23 1.60 2.56; O 3.02 -0.41 -1.42; O -0.83 3.13 -1.11; O -2.90 -0.48 -1.81; In -1.47 -0.62 3.11", "formation_energy_eV": {"r²SCAN": 0.6, "HSE06": 0.42, "DD-PBE0": 0.05, "HISS": 0.26, "HSE06, relaxed": 0.38}, "notes": ["Here, in r²SCAN, the highest filled level lies over the conduction edge or within 0.3 eV of it, so in a larger cell the band may take its electrons."]}, {"hydrogen_is": "a hydroxyl", "hydrogen": [{"nearest_O_Å": 0.998, "next_O_Å": 1.55, "between_those_O_Å": 2.52, "nearest_O's_metals": "In at 2.04 Å (6 O), In at 2.14 Å (4 O)", "Bader_charge_e": 0.63}], "trapped_electrons": {"of_the_highest_filled_level": "Zn with 2 O has 22% (and gains 0.56 e), In with 4 O has 18% (and gains 0.58 e)", "closest_of_those_metals": "Zn–In at 2.51 Å, against 3.26 in the perfect film"}, "H's_wavenumbers_cm⁻¹": [3008, 1236, 805], "film's_change": {"furthest_move": "O by 1.52 Å", "move_over_0.5_Å": "1 O, 4 Zn and 1 In", "bonds_broken": "1 In–O and 4 Zn–O", "bonds_made": "1 In–O and 2 Zn–O"}, "atoms_within_3.5_Å_xyz": "H 0.00 0.00 0.00; O -0.74 0.10 0.67; O 1.40 0.01 -0.66; Al 1.50 1.74 -0.99; In -0.12 -1.20 2.26; In -1.63 1.93 0.55; O -0.16 2.30 -1.26; O -0.95 -2.60 0.52; Zn 2.84 -0.66 0.46; Zn 0.87 -2.96 -0.33; In 1.81 -0.59 -2.66; O 2.12 -1.04 2.30", "formation_energy_eV": {"r²SCAN": 0.67, "HSE06": 0.44, "DD-PBE0": 0.07, "HISS": 0.19, "HSE06, relaxed": 0.42}, "notes": ["Here, in r²SCAN, the highest filled level lies over the conduction edge or within 0.3 eV of it, so in a larger cell the band may take its electrons.", "The film doesn't go back once this form is undone, but in r²SCAN stays 0.06 eV over where it began, which could hide a gain of its own."]}], "that_level_with_the_lower_of_H⁻_and_a_hydroxyl_beside_two_trapped_electrons_eV": {"r²SCAN": 0.84, "HSE06": 0.58, "DD-PBE0": 0.18, "HISS": 0.21, "HSE06, relaxed": 0.56}, "methods_agree_on_that_one's_sign": true, "notes": ["The defect was undone at 51 minima of charge +1, and gains of up to 0.06 eV were added back at 18 of all 348."], "run_times": ["rough r²SCAN relaxations of a search, in our DFT code, 151 runs (154 to 155 atoms): 120 to 2,997 s each on 4 vCPUs (AMD EPYC, AMD EPYC 9755, Intel Xeon).", "r²SCAN single points at the search's sites, with the search for lower states, in our DFT code, 5 runs (155 atoms): 15 to 101 s each on one H100.", "r²SCAN relaxation and single point, in our DFT code, 15 runs (154 to 155 atoms): 119 to 537 s each on 8 vCPUs (AMD EPYC, AMD EPYC 9755, Intel Xeon).", "single points in HSE06, DD-PBE0, HISS, with the search for lower states, in our DFT code, 30 runs (154 to 155 atoms): 35 to 58 s each on one H100.", "HSE06 relaxation and single point, in our DFT code, 13 runs (154 to 155 atoms): 19 to 30 s each on one H100.", "single points in r²SCAN, HSE06, DD-PBE0, HISS, with the search for lower states, in our DFT code (154 atoms): 97 s on one H100.", "single points in HSE06, with the search for lower states, in our DFT code (154 atoms): 32 s on one H100.", "the whole cell's rough r²SCAN force constants, by finite differences, in our DFT code, 24 runs (155 atoms): 111 to 193 s each on one H100.", "r²SCAN saddle search and single point, in our DFT code, 17 runs (155 atoms): 167 to 608 s each on 8 vCPUs (AMD EPYC, AMD EPYC 9755, Intel Xeon).", "HSE06 saddle search and single point, in our DFT code, 17 runs (155 atoms): 27 to 43 s each on one H100.", "the molecule H₂ in each method, in our DFT code (2 atoms): 158 s on 8 vCPUs (AMD EPYC).", "r²SCAN force constants by finite differences, in our DFT code, 12 runs (155 atoms): 158 to 484 s each on 8 vCPUs (AMD EPYC, AMD EPYC 9755)."]}